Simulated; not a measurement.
{"material": "amorphous Si₇₉Ti₂₁ oxide", "family": "silicate glasses and oxynitrides", "design": {"base": "Si", "second": "Ti", "second_percent": 21, "third": null, "third_percent": 0, "fourth": null, "fourth_percent": 0, "nitrogen": 0}, "nominal_atomic_percent": {"O": 66.67, "Si": 26.33, "Ti": 7.0}, "method": "The learned potential PET-MAD-S 1.6 cooled 6 melts of about 100 atoms (starting temperature 4000 to 4500 K) at 87 to 98 K/ps, with its pressure corrected to DFT's, to 45% of their starting temperature, and then to 300 K in a few ps. r²SCAN+rVV10 then relaxed each glass's atoms and volume at 0 K. Springs kept the hot anions from pairing. So fast a quench leaves more disorder than a real glass has, and the composition may really crystallise or unmix. VASP then calculated the cells in r²SCAN+rVV10 at one k-point, without spin. A cell counts as relaxed if no force is over 0.15 eV/Å. A learned potential proposes how the ions follow a strain or a field, and directions in which it slides are pinned. That can leave one cell's modulus a fifth too high. The moduli are Voigt's averages, an upper bound. Neighbours are counted within 1.32 times the cation's usual distance to its three nearest anions, and their means are over the cations. The mean bond length averages each kind of bond's median. The formation energy is from the elements' crystals and molecules, whose runs had their own cutoff and k-meshes, with no correction. The electrons' responses are plain r²SCAN's. The spectrum is of independent electrons on a finer mesh, with the empty bands raised by HSE06's shift. Tauc's line is fitted where α is 30,000 to 200,000 per cm, and no gap is given where it ends well below the cells' lowest transitions. The index is at 633 nm, from ε∞ in a finite field, with that spectrum's dispersion.", "check_against_measurements": {"summary": "Against measurements on dense films and bulk glasses of oxides and oxynitrides, this method's mean error, and its root-mean-square error in a change, were: density 1% low and 5% (45 cases); Young's modulus 18% low and 21% (29 cases); index 1% high and 3% (34 cases); dielectric constant κ 3% low and 37% (76 cases); Tauc gap 13% low and 23% (31 cases, and 1 with no value). Over amorphous materials of all sorts, they were 1% high and 2% for 50 bond lengths, and 1% high and 13% for 53 coordination numbers. No formation energy or thermal conductivity was compared.", "properties": {"density": {"bar": "met", "least_change_taken_as_resolved": "12%"}, "Young's modulus": {"bar": "missed, with an error in a change of 21% (23% among films), against a bar of 11% and 64% for predicting no change", "least_change_taken_as_resolved": "26%"}, "refractive index": {"bar": "missed, with an error in a change of 4.1% among films, against a bar of 3.5% and 19% for predicting no change", "least_change_taken_as_resolved": "7%"}, "dielectric constant κ": {"bar": "missed, with an error in a change of 37% (45% among films), against a bar of 15% and 90% for predicting no change", "least_change_taken_as_resolved": "57%"}, "Tauc gap": {"bar": "missed, with an error in a change of 23%, against a bar of 9% and 39% for predicting no change", "least_change_taken_as_resolved": "26%"}, "mean bond length": {"bar": "missed, with an error in a change of 2.7% among films, against a bar of 2% and 22% for predicting no change", "least_change_taken_as_resolved": "4%"}, "mean coordination number": {"bar": "missed, with an error in a change of 13% (15% among films), against a bar of 10% and 69% for predicting no change", "least_change_taken_as_resolved": "17%"}}}, "density_g_per_cm3": {"mean": 2.419, "standard_error": 0.045, "cells": 6}, "youngs_modulus_gpa": {"mean": 60.822, "standard_error": 1.93, "cells": 6}, "refractive_index": {"mean": 1.582, "standard_error": 0.016, "cells": 4}, "static_dielectric_constant": {"mean": 5.056, "standard_error": 0.323, "cells": 4}, "tauc_gap_ev": {"mean": 4.937, "standard_error": 0.173, "cells": 4}, "mean_coordination": {"mean": 4.08, "standard_error": 0.029, "cells": 6}, "mean_bond_length_angstrom": {"mean": 1.667, "standard_error": 0.002, "cells": 6}, "formation_energy_ev_per_atom": {"mean": -3.013, "standard_error": 0.009, "cells": 6}, "reuss_lower_bound_on_youngs_modulus_gpa": 50.918, "neighbours": {"O": {"Si": {"number": 1.583, "median_distance_angstrom": 1.62}, "Ti": {"number": 0.457, "median_distance_angstrom": 1.826}}, "Si": {"O": {"number": 4.013, "median_distance_angstrom": 1.62}}, "Ti": {"O": {"number": 4.333, "median_distance_angstrom": 1.826}}}, "spectrum": {"note": "Near and below the gap it includes the defect states that so fast a quench leaves.", "photon_energy_ev": [3.9, 4.4, 4.9, 5.4, 5.9, 6.4, 6.9, 7.4, 7.9], "epsilon_2": [0.0, 0.001, 0.035, 0.208, 0.848, 1.224, 1.253, 1.202, 1.233]}, "notes_on_the_results": {"remarks": ["Cell 2's response to a field is kept, but is doubtful. ", "HSE06's highest filled and lowest empty levels at Γ, which may be a defect's, lie 4.36, 4.26, 4.74, 5.49 eV apart in the cells. It puts the six levels on each side of the gap 1.32 eV further apart, on average, than r²SCAN does.", "Tauc's line is fitted to the cells' mean r²SCAN spectrum of independent electrons, raised by that much, where α is 30,000 to 200,000 cm⁻¹. α first reaches 10,000 cm⁻¹ at 5.10 eV and 100,000 cm⁻¹ at 5.80 eV.", "The cells' own indices are 1.622, 1.568, 1.591, 1.548, and those cells' mean density is 2.383 g/cm³."]}, "run_times": ["melt and quench on the learned potential PET-MAD-S 1.6 (with VASP's single points, to correct its pressure), 5 runs (99 to 102 atoms): 6,214 to 8,529 s each on 4 vCPUs (AMD EPYC).", "r²SCAN+rVV10 relaxation in VASP, 6 runs (99 to 102 atoms): 261 to 1,755 s each on 16 vCPUs (AMD EPYC, Intel Xeon).", "r²SCAN response to a field in VASP, 4 runs (99 to 102 atoms): 995 to 1,999 s each on 16 vCPUs (AMD EPYC, Intel Xeon).", "r²SCAN response to a field in VASP (again, by damped steps, as the Born charges had missed their sum rule), 3 runs (99 to 102 atoms): 1,167 to 2,003 s each on 16 vCPUs (AMD EPYC, Intel Xeon).", "r²SCAN+rVV10 force constants in VASP, 4 runs (99 to 102 atoms): 426 to 1,009 s each on 16 vCPUs (AMD EPYC, Intel Xeon).", "r²SCAN+rVV10 elastic constants in VASP, 6 runs (99 to 102 atoms): 808 to 1,537 s each on 16 vCPUs (AMD EPYC, Intel Xeon).", "HSE06 levels in VASP, 4 runs (99 to 102 atoms): 139 to 212 s each on 16 vCPUs (AMD EPYC, Intel Xeon).", "r²SCAN optical spectrum in VASP, 4 runs (99 to 102 atoms): 468 to 891 s each on 16 vCPUs (AMD EPYC, Intel Xeon).", "r²SCAN response to a field in VASP (again, by damped steps, as the Born charges had missed their sum rule), with no result: 2,226 s on 16 vCPUs (AMD EPYC).", "melt and quench on the learned potential PET-MAD-S 1.6 (99 atoms): 4,673 s on 4 vCPUs (AMD EPYC)."]}